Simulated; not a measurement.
{"formula": "Ni2PdTe2", "space_group": "C2/c", "property": "electric field gradients and quadrupole couplings", "method": {"name": "r²SCAN", "program": "our DFT code", "known_error": "In our tests on 74 crystals, 83 quadrupole couplings of various elements lay typically 10% from the measured ones, and within 25% four times in five, though small ones can be far off."}, "notes": ["The gradients are for atoms at rest. Vzz is the tensor's principal value of largest size. A coupling is the size of eQVzz/h, for the isotope's tabulated quadrupole moment Q (Stone, IAEA, INDC(NDS)-0833, 2021).", "Spin–orbit coupling is left out, which can move the gradients at and beside Te. In our tests it moved some heavy elements' by next to nothing, and Bi's in Bi₂Se₃ by over half.", "The gradient at Pd is what is left of large parts that cancel. In our repeats of gradients over 0.3 × 10²¹ V/m² that passed our other checks, our DFT code's and VASP's sizes differed by over a quarter at 3 of 36 sites of Pd and 12 of 55 of Pt.", "The gradient at Ni is less sure than the known error says. In our repeats of gradients over 0.3 × 10²¹ V/m² that passed our other checks, our DFT code's and VASP's sizes differed by over a quarter at 17 of 48 sites of Ni and 12 of 44 of Ir, against 4% of all others.", "The remaining notes are on the crystal's structure and ground state.", "The crystal's structure is within 0.1 Å of space group Ibam."], "caution": "Some of these results are doubtful; see the notes after them.", "structure": {"cell": {"a": 8.377, "b": 10.272, "c": 5.517, "beta": 131.05}, "sites": [["Ni", "8f", 0.1801, 0.1135, 0.1821], ["Pd", "4e", 0, 0.5004, 0.25], ["Te", "8f", 0.2126, 0.1432, 0.7125]], "relaxed_in": "r²SCAN", "starting_structure": "a calculated one from the Alexandria database"}, "values": {"sites": {"Ni": {"Vzz_1e21_V_per_m2": -1.97, "asymmetry": 0.58, "Vzz_axis": "towards a neighbouring Te", "isotope": "61Ni", "quadrupole_coupling_size_MHz": 7.71, "highest_NQR_line_MHz": 4.07}, "Pd": {"Vzz_1e21_V_per_m2": -6.26, "asymmetry": 0.72, "isotope": "105Pd", "quadrupole_coupling_size_MHz": 99.9, "highest_NQR_line_MHz": 27.7}, "Te": {"Vzz_1e21_V_per_m2": -11.8, "asymmetry": 0.71}}}, "ground_state": {"method": "r²SCAN", "program": "our DFT code", "energy_above_hull_meV_per_atom": 117, "magnetic_order": "none"}, "notes_on_the_results": {"notes": ["By Löwdin's projections, Ni's d orbitals hold 8.96 electrons, and dxy + dx²−y² − (dxz + dyz)/2 − dz² is −0.01, with z along the axis of Vzz. These counts move charge from anions to cations, so they compare only between sites with like neighbours, and to about 0.03 electron. A positive imbalance makes Vzz more positive, but uneven p orbitals, which aren't counted, often outweigh it.", "At Pd and Te, a coarser mesh of k-points may change the gradient by up to a quarter, or by 0.04 × 10²¹ V/m² where it is small.", "The remaining notes are on the crystal's structure and ground state.", "Another structure of this formula, one built by analogy in space group I4/mmm, lies 54 meV per atom below the crystal."]}, "run_times": {"this_property": ["Our DFT code, r²SCAN single point with electric field gradients, 2 runs (10 atoms): 42 s (2,400 k-points) and 45 s (1,152 k-points) on 16 vCPUs (Intel Xeon).", "Our DFT code, r²SCAN single point (10 atoms, 504 k-points): 49 s on 16 vCPUs (Intel Xeon).", "Together these used 36 vCPU-minutes."]}}